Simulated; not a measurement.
{"formula": "AgScP2Se6", "space_group": "P-31c", "property": "Seebeck coefficient against doping and temperature", "of": {"carriers": "electrons"}, "method": {"name": "Boltzmann equation at a constant relaxation time, on HSE06's bands with spin–orbit coupling, as our own script fitted them to its levels and r²SCAN's", "program": "The DFT code and BoltzTraP2 26.3.1", "known_error": "In our only tests with gaps over 1 eV in r²SCAN, on three oxides and TiCoSb, whose gaps reach 2.2 eV, it fell short of all 14 measured coefficients, typically by a third. Our checks add no k-points between the lines that a note describes, so a value can occasionally be off by several times what they show, above all where many bands cross near an edge, as in a supercell."}, "notes": ["Each mass is that of one parabolic band with as many electrons and the same conductivity or Seebeck coefficient.", "The values without an axis are for grains of all orientations side by side.", "While one sign of carrier conducts, the coefficient depends on how the relaxation time changes with energy, and not on its length. The second set of values has scattering in proportion to the density of states, which in doped crystals missed measurements by more, nearly always falling short, and sometimes had the wrong sign.", "The highest power factor is sought among the dopings of 10¹⁷ to 10²¹ per cm³ that give the coefficient the carriers' own sign, and leave the Fermi level within 0.5 eV of the gap.", "Doping only moves the Fermi level in the static crystal's bands, which is crude at 10²¹ per cm³. Phonon drag and polarons are left out, and whether the crystal can be so doped or so heated isn't calculated.", "The remaining notes are on the crystal's structure and ground state.", "r²SCAN+rVV10 puts Cu's and Ag's filled d levels too high, so such a compound's gap is typically 0.6 to 1.1 eV too narrow, and can close."], "structure": {"cell": {"a": 6.465, "c": 13.42}, "sites": [["Ag", "2c", "1/3", "2/3", 0.25], ["Sc", "2a", 0, 0, 0.25], ["P", "4f", "1/3", "2/3", 0.6668], ["Se", "12i", 0.0212, 0.3308, 0.6194]], "relaxed_in": "r²SCAN+rVV10", "starting_structure": "a calculated one from the Materials Project"}, "values": {"net_doping_per_cm3": [1e+18, 1e+19, 1e+20, 1e+21], "seebeck_coefficient_microvolt_per_K": {"300 K": [-684, -486, -286, -96], "600 K": [-738, -539, -340, -141], "900 K": [-762, -564, -365, -163]}, "seebeck_coefficient_with_scattering_by_density_of_states_microvolt_per_K": {"300 K": [-670, -471, -269, -65], "600 K": [-716, -518, -319, -125], "900 K": [-748, -550, -351, -154]}, "seebeck_coefficient_by_axis_microvolt_per_K": {"a": {"300 K": [-687, -488, -288, -96], "600 K": [-738, -540, -341, -141], "900 K": [-762, -564, -365, -163]}, "c": {"300 K": [-641, -442, -246, -100], "600 K": [-725, -526, -330, -143], "900 K": [-762, -564, -366, -170]}}, "conductivity_over_relaxation_time_1e18_per_ohm_m_s": {"300 K": [0.011, 0.12, 1.2, 12], "600 K": [0.012, 0.12, 1.2, 11], "900 K": [0.01, 0.1, 1.0, 9.8]}, "conductivity_over_relaxation_time_by_axis_1e18_per_ohm_m_s": {"a": {"300 K": [0.016, 0.16, 1.7, 18], "600 K": [0.017, 0.17, 1.7, 16], "900 K": [0.015, 0.15, 1.5, 14]}, "c": {"300 K": [0.0017, 0.017, 0.17, 1.3], "600 K": [0.0014, 0.014, 0.14, 1.3], "900 K": [0.0012, 0.012, 0.12, 1.1]}}, "fermi_level_above_the_conduction_band_bottom_eV": {"300 K": [-0.15, -0.09, -0.03, 0.07], "600 K": [-0.34, -0.22, -0.1, 0.05], "900 K": [-0.55, -0.37, -0.19, 0.02]}, "conductivity_mass_in_electron_masses": {"300 K": [2.5, 2.4, 2.4, 2.3], "600 K": [2.4, 2.4, 2.4, 2.5], "900 K": [2.7, 2.7, 2.7, 2.9]}, "seebeck_mass_in_electron_masses": {"300 K": [4.4, 4.4, 4.2, 3.4], "600 K": [3.3, 3.3, 3.3, 2.8], "900 K": [2.7, 2.7, 2.6, 2.3]}, "highest_power_factor_over_relaxation_time_1e10_W_per_m_K2_s": {"300 K": 14, "600 K": 23, "900 K": 27}, "doping_at_that_power_factor_per_cm3": {"300 K": 4e+20, "600 K": 7e+20, "900 K": 8e+20}, "seebeck_coefficient_at_that_power_factor_microvolt_per_K": {"300 K": -160, "600 K": -177, "900 K": -187}, "gap_of_these_bands_eV": 2.36}, "ground_state": {"method": "r²SCAN+rVV10", "program": "dft", "energy_above_hull_meV_per_atom": 0, "magnetic_order": "none"}, "notes_on_the_results": {"notes": ["The bands are r²SCAN's, corrected by a fit to HSE06's own levels at 34 k-points. Near the edges the fit misses a point that is left out of it by about 4 meV, on average.", "The bands have a gap of 2.36 eV, against a gap of 1.73 eV in r²SCAN with spin–orbit coupling.", "The sums count the calculated bands' states within 1.2 eV of the band edges, with BoltzTraP2's limit on the Fermi function's argument (fd._FD_XMAX) set to 60. For the second set, our script finds the mean squared velocity at each energy in bins of 0.005 meV, on up to eight randomly shifted k-meshes.", "BoltzTraP2 interpolated the bands from 193 k-points that symmetry leaves distinct, and misses further points near the edges by about 2 meV. The crystal's lattice planes lie up to 13.4 Å apart, so each k-point near a band edge was put on a line of 12 across the zone, at right angles to those planes. As a check, the sums were repeated with lines of half as many, and with a Fourier series that is smoother from one line to the next, each time with other random shifts. That changes the given tables of Seebeck coefficients and conductivities by 3% or less, with a coefficient's size taken as at least 86 μV/K and at most 500."]}, "run_times": {"this_property": ["r²SCAN single point, 2 runs (20 atoms): 22 s (32 k-points) and 36 s (108 k-points) on 4 vCPUs (AMD EPYC).", "r²SCAN single point with band energies, 3 runs (20 atoms, 32 k-points): from 12 s (bands at 40 k-points) to 18 s (bands at 45 k-points) on 16 vCPUs (AMD EPYC), summing to 43 s.", "r²SCAN+SOC single point with band energies, 7 runs (20 atoms, 32 k-points): from 19 s (bands at 3 k-points) to 83 s (bands at 55 k-points) on 16 vCPUs, summing to 6.0 min.", "Gaussian-process model of a hybrid's correction to the bands, 3 runs: 1 to 2 s each on 4 vCPUs (Intel Xeon), summing to 4 s.", "HSE06+SOC single point with band energies, 5 runs (20 atoms, 12 k-points, bands at 6 k-points, light settings): 2.0 to 2.7 min each on 32 vCPUs (AMD EPYC), summing to 11 min.", "BoltzTraP2, band interpolation and Boltzmann transport, 3 runs (20 atoms, 19 bands): from 21 s to 27 s (both of those: 193 irreducible k-points) on 4 vCPUs (Intel Xeon), summing to 73 s.", "Together these used 7.9 vCPU-hours."]}}